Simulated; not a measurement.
{"material": "amorphous SiO₂/largely crystalline HfO₂ with an oxide layer of 75% Ta and 25% Be", "family": "dipole layers between amorphous silica and largely crystalline hafnia", "design": {"dopant": "Ta", "codopant": "Be", "share": 25}, "added_cations_1e14_per_cm2": {"Be": 1.81, "Ta": 5.44}, "method": "Learned potentials made this structure. NEP89 quenched the two films, and PET-MAD relaxed them, and then, with every mass set to 25 u, melted the middle of the stack at 5000 K, held it at 3200 K for 4.5 ps, cooled it to 1400 K in 9 ps and then to 100 K, and relaxed it. r²SCAN at 500 eV (PAW, Γ point, dipole correction) then relaxed it for up to 12 steps, towards 0.12 eV/Å. Atoms tagged 0 stayed where the potentials put them, and those tagged 2 moved as one body. The undoped stacks' and crystalline oxides' values were calculated beforehand in the DFT code, with the same PAW files. A threshold shift is the vacuum step of a blank, which is the same stack with a layer of HfO₂, less this stack's.", "check_against_measurements": "This method missed its check: for six elements, differences between mean shifts were 0.32 V off, where 0.25 was allowed and predicting no change gives 0.44. That supports a large change's direction, and not its size. The other quantities are unchecked. No measured shift was compared for Be.", "limits": "There is no silicon channel, gate metal or fixed charge, and the layer was put at the interface by hand. The potentials have no explicit long-range electrostatics. PET-MAD's energies favour large dipoles more than r²SCAN's do, so it probably exaggerates differences between layers. The slab's free faces can set its gap. The melt's height is fixed by an assumed volume for each oxide, which the added thickness mostly repeats.", "note": "This is one small glass. Its step scatters from glass to glass by 0.6 to 1.2 V, depending on the layer, so only the mean of many is a prediction. A state's shares are as the DFT code divides it among the atoms, and another division would give other shares.", "zero_of_the_shifts": "The blank only adds HfO₂ to HfO₂, which should shift nothing, yet its vacuum step lies 0.26 ± 0.05 V from that of the stack with no layer, for an unknown cause. So the zero of these shifts is unsure by about that much, and those from the blank were mostly more negative than the measured ones. This layer's mean shift is negative from the blank and positive from the stack with no layer, so the calculation doesn't show which way it moves a threshold.", "threshold_shift_of_all_cells_V": {"mean": -0.051, "standard_error": 0.069, "cells": 128, "mean_from_the_stack_with_no_layer": 0.214}, "r2SCAN": {"vacuum_step_hafnia_less_silica_eV": -1.681, "slab_gap_eV": 4.326, "highest_filled_state_shares": {"O": 0.96, "Si": 0.0, "Hf": 0.02, "Ta": 0.02, "Be": 0.0}, "lowest_empty_state_shares": {"O": 0.38, "Si": 0.0, "Hf": 0.44, "Ta": 0.18, "Be": 0.0}, "threshold_shift_V": 0.907, "largest_force_left_eV_per_angstrom": 0.203, "dopants": {"Be": {"effective_coordination_number": 3.83, "oxygen_bond_angstrom": 1.633, "share_of_its_oxygens_on_Si": 0.0, "share_of_its_oxygens_on_Hf": 0.75}, "Ta": {"effective_coordination_number": 4.86, "oxygen_bond_angstrom": 1.916, "share_of_its_oxygens_on_Si": 0.15, "share_of_its_oxygens_on_Hf": 0.62}}, "Si_O_Si_bridges": 45, "oxygens_on_one_Si": 6, "O_O_bonds": 0}, "structure_from_the_learned_potentials": {"cell_angstrom": [10.5, 10.5, 29.0], "elements": "O O O O O O Si O O O O Si O Si O O O O O O Si Si O O O Si O O Si Si O O Si O O O Si Si O O O Si O Si O Si O O O O O Si Si Si O O Si Si O Si O Si O Si O O O Si O O O Si O O O Hf O O O Hf Hf Hf O O O Hf Hf O O O O O O O O O O O Hf O O Hf O Hf O Hf O O Hf Hf O O Hf O O Hf Hf Hf O O O O O Hf Hf Hf O O O O O O Hf O O O Hf Hf O O Hf Hf O O O O O O Ta O Ta Ta Ta Be O O O O O Be O O Ta Ta O O O O O", "tags": "1000110101101101010001000110101111010011010010111001100011011011001000101211222212112122121222211111122121122121211221122221211112122112111222121111111111111111111111111", "positions_angstrom": [[0.417, 5.387, 12.45], [0.661, 9.747, 8.03], [6.392, 0.08, 5.765], [7.056, 6.276, 7.655], [9.3, 1.201, 11.643], [6.593, 4.494, 9.549], [3.548, 4.322, 8.277], [4.339, 7.593, 14.975], [1.014, 5.761, 5.407], [1.148, 1.362, 12.958], [7.306, 8.058, 10.3], [2.032, 4.522, 5.706], [3.972, 6.944, 11.34], [6.509, 9.393, 9.811], [0.21, 8.219, 5.912], [8.604, 2.071, 9.3], [8.786, 9.761, 6.755], [3.793, 5.348, 9.457], [6.623, 9.384, 8.179], [3.448, 2.837, 8.924], [7.683, 5.137, 8.586], [3.724, 8.516, 11.074], [4.848, 4.446, 7.308], [6.923, 8.059, 5.83], [3.56, 4.6, 5.054], [10.288, 6.316, 9.418], [5.269, 4.659, 11.706], [0.083, 6.417, 7.818], [1.679, 10.017, 9.345], [8.781, 2.547, 7.779], [9.853, 7.434, 10.571], [2.731, 4.55, 11.712], [3.232, 8.353, 14.024], [3.691, 9.065, 12.614], [0.452, 0.403, 5.652], [0.588, 3.055, 11.063], [10.4, 6.648, 6.208], [6.131, 1.59, 6.332], [0.984, 5.382, 9.939], [8.311, 7.977, 12.674], [1.228, 3.154, 5.257], [1.168, 4.525, 11.303], [7.602, 1.926, 6.892], [0.953, 1.858, 6.218], [2.32, 8.76, 10.213], [5.069, 4.354, 5.701], [8.847, 5.613, 9.55], [4.968, 9.189, 10.284], [7.318, 2.924, 11.452], [2.431, 1.623, 6.828], [10.278, 2.245, 7.272], [0.393, 1.502, 11.549], [8.018, 1.605, 10.75], [3.51, 1.493, 8.02], [5.62, 2.829, 5.38], [5.017, 1.381, 7.486], [8.309, 7.196, 11.234], [6.778, 4.436, 11.174], [8.871, 6.285, 5.722], [3.967, 5.368, 11.064], [0.946, 0.519, 10.367], [7.275, 6.494, 6.063], [7.668, 5.723, 11.687], [1.081, 6.039, 13.776], [2.263, 4.556, 7.318], [8.531, 4.134, 7.647], [7.068, 0.301, 10.451], [10.399, 9.663, 6.584], [6.222, 5.468, 5.308], [3.064, 0.186, 8.829], [2.189, 7.177, 13.576], [7.186, 9.444, 6.644], [7.803, 0.938, 16.571], [3.956, 10.245, 23.934], [4.017, 9.291, 19.967], [9.228, 8.167, 19.918], [9.192, 2.598, 21.932], [7.452, 7.805, 23.888], [7.458, 10.248, 23.936], [5.704, 3.846, 23.516], [5.488, 2.605, 19.796], [7.455, 1.188, 22.411], [7.4, 6.749, 20.142], [5.692, 0.74, 18.749], [3.954, 2.552, 23.883], [1.252, 0.515, 14.765], [3.958, 6.432, 22.41], [9.205, 0.068, 22.122], [4.038, 6.759, 20.278], [3.953, 4.995, 23.942], [0.353, 6.719, 20.26], [2.198, 2.592, 21.931], [0.459, 4.992, 23.946], [9.2, 7.846, 21.93], [5.707, 0.069, 22.119], [8.875, 4.447, 18.842], [10.342, 6.794, 14.499], [5.439, 6.706, 18.235], [2.267, 2.746, 19.742], [0.204, 0.304, 16.495], [0.585, 3.992, 20.094], [5.708, 9.097, 23.508], [5.701, 2.596, 21.928], [4.06, 5.212, 18.555], [7.454, 4.997, 23.946], [9.404, 2.821, 19.873], [7.508, 1.809, 20.145], [0.449, 2.55, 23.886], [9.202, 3.847, 23.52], [5.713, 8.153, 19.759], [5.707, 5.316, 22.126], [6.992, 8.711, 17.856], [7.455, 6.435, 22.416], [6.142, 4.3, 18.874], [2.226, 1.225, 18.304], [2.209, 9.094, 23.509], [0.459, 6.429, 22.414], [7.631, 0.237, 18.637], [1.586, 4.786, 14.649], [2.214, 7.841, 21.924], [7.448, 2.554, 23.889], [3.962, 7.803, 23.882], [9.207, 5.32, 22.134], [2.289, 7.955, 19.792], [3.955, 1.183, 22.408], [0.325, 5.429, 18.625], [1.564, 3.754, 17.844], [2.237, 6.316, 18.49], [0.509, 1.431, 20.246], [0.464, 7.8, 23.88], [4.02, 4.691, 16.54], [2.207, 5.314, 22.124], [9.206, 9.099, 23.514], [8.652, 8.612, 15.835], [4.538, 8.918, 17.535], [0.457, 10.241, 23.939], [7.399, 5.792, 18.246], [0.561, 0.06, 18.557], [3.781, 4.05, 20.212], [2.203, 0.066, 22.12], [0.454, 1.182, 22.413], [2.205, 3.846, 23.516], [0.508, 9.189, 20.101], [5.708, 7.845, 21.924], [7.474, 9.402, 20.21], [9.389, 1.554, 18.295], [6.952, 6.479, 16.349], [6.132, 9.42, 15.323], [4.015, 2.817, 16.248], [2.566, 9.574, 14.856], [9.349, 8.328, 14.201], [6.439, 0.806, 15.244], [3.818, 0.04, 18.32], [9.446, 1.349, 16.589], [9.278, 9.49, 18.288], [4.134, 2.872, 18.185], [5.485, 2.56, 15.129], [10.3, 5.173, 16.671], [3.828, 1.387, 20.285], [8.553, 8.372, 17.34], [10.01, 2.517, 15.643], [2.164, 9.294, 18.222], [0.806, 3.768, 16.048], [5.666, 7.913, 16.343], [7.286, 0.843, 13.74], [10.461, 9.712, 13.874], [4.354, 0.828, 16.597], [9.168, 7.016, 18.19], [2.318, 2.339, 15.5]]}, "structure_after_r2SCAN": {"cell_angstrom": [10.5, 10.5, 29.0], "elements": "O O O O O O Si O O O O Si O Si O O O O O O Si Si O O O Si O O Si Si O O Si O O O Si Si O O O Si O Si O Si O O O O O Si Si Si O O Si Si O Si O Si O Si O O O Si O O O Si O O O Hf O O O Hf Hf Hf O O O Hf Hf O O O O O O O O O O O Hf O O Hf O Hf O Hf O O Hf Hf O O Hf O O Hf Hf Hf O O O O O Hf Hf Hf O O O O O O Hf O O O Hf Hf O O Hf Hf O O O O O O Ta O Ta Ta Ta Be O O O O O Be O O Ta Ta O O O O O", "tags": "1000110101101101010001000110101111010011010010111001100011011011001000101211222212112122121222211111122121122121211221122221211112122112111222121111111111111111111111111", "positions_angstrom": [[0.242, 5.283, 12.402], [0.661, 9.747, 8.03], [6.392, 0.08, 5.765], [7.056, 6.276, 7.655], [9.295, 1.196, 11.636], [6.596, 4.462, 9.529], [3.548, 4.322, 8.277], [3.915, 7.573, 15.021], [1.014, 5.761, 5.407], [1.088, 1.274, 12.993], [7.285, 7.968, 10.191], [2.032, 4.522, 5.706], [4.044, 6.94, 11.335], [6.516, 9.348, 9.802], [0.21, 8.219, 5.912], [8.606, 2.065, 9.298], [8.786, 9.761, 6.755], [3.755, 5.35, 9.464], [6.623, 9.384, 8.179], [3.448, 2.837, 8.924], [7.683, 5.137, 8.586], [3.722, 8.499, 11.063], [4.848, 4.446, 7.308], [6.923, 8.059, 5.83], [3.56, 4.6, 5.054], [10.295, 6.322, 9.414], [5.222, 4.588, 11.675], [0.083, 6.417, 7.818], [1.691, 9.986, 9.333], [8.781, 2.547, 7.779], [9.875, 7.429, 10.578], [2.671, 4.612, 11.737], [2.93, 8.295, 13.923], [3.567, 9.04, 12.606], [0.452, 0.403, 5.652], [0.653, 2.977, 11.06], [10.4, 6.648, 6.208], [6.131, 1.59, 6.332], [0.928, 5.309, 9.914], [8.174, 7.948, 12.555], [1.228, 3.154, 5.257], [1.122, 4.483, 11.294], [7.602, 1.926, 6.892], [0.953, 1.858, 6.218], [2.344, 8.705, 10.157], [5.069, 4.354, 5.701], [8.805, 5.694, 9.56], [4.982, 9.203, 10.328], [7.266, 2.86, 11.429], [2.431, 1.623, 6.828], [10.278, 2.245, 7.272], [0.394, 1.441, 11.554], [8.014, 1.565, 10.732], [3.51, 1.493, 8.02], [5.62, 2.829, 5.38], [5.017, 1.381, 7.486], [8.28, 7.111, 11.143], [6.738, 4.377, 11.155], [8.871, 6.285, 5.722], [3.939, 5.366, 11.07], [0.954, 0.438, 10.401], [7.275, 6.494, 6.063], [7.634, 5.652, 11.673], [0.843, 6.056, 13.691], [2.263, 4.556, 7.318], [8.531, 4.134, 7.647], [7.111, 0.234, 10.442], [10.399, 9.663, 6.584], [6.222, 5.468, 5.308], [3.064, 0.186, 8.829], [2.028, 7.074, 13.326], [7.186, 9.444, 6.644], [7.414, 0.886, 16.463], [3.319, 10.289, 23.942], [3.356, 9.345, 20.074], [8.595, 8.196, 19.91], [8.556, 2.642, 21.94], [6.816, 7.849, 23.896], [6.822, 10.292, 23.944], [5.067, 3.89, 23.524], [4.91, 2.608, 19.769], [6.818, 1.231, 22.419], [6.774, 6.781, 20.139], [5.136, 0.74, 18.675], [3.317, 2.596, 23.891], [0.959, 0.478, 14.816], [3.322, 6.476, 22.418], [8.569, 0.112, 22.13], [3.428, 6.794, 20.276], [3.316, 5.039, 23.95], [-0.281, 6.747, 20.281], [1.562, 2.636, 21.939], [-0.178, 5.036, 23.954], [8.564, 7.89, 21.939], [5.071, 0.113, 22.127], [8.283, 4.448, 18.787], [10.197, 6.983, 14.355], [4.831, 6.699, 18.229], [1.593, 2.804, 19.807], [-0.23, 0.402, 16.504], [-0.07, 4.024, 20.105], [5.071, 9.141, 23.516], [5.064, 2.639, 21.936], [3.408, 5.246, 18.499], [6.817, 5.041, 23.954], [8.761, 2.836, 19.873], [6.894, 1.828, 20.134], [-0.188, 2.594, 23.895], [8.566, 3.891, 23.529], [5.014, 8.199, 19.737], [5.07, 5.36, 22.134], [6.524, 8.75, 17.736], [6.819, 6.479, 22.424], [5.518, 4.306, 18.881], [1.568, 1.313, 18.431], [1.572, 9.138, 23.517], [-0.178, 6.473, 22.422], [7.066, 0.232, 18.552], [1.234, 4.882, 14.713], [1.578, 7.885, 21.932], [6.811, 2.598, 23.897], [3.326, 7.847, 23.89], [8.57, 5.364, 22.142], [1.684, 8.033, 19.804], [3.318, 1.227, 22.417], [-0.274, 5.491, 18.646], [1.092, 3.876, 17.911], [1.636, 6.408, 18.498], [-0.166, 1.461, 20.292], [-0.173, 7.844, 23.888], [3.518, 4.56, 16.543], [1.57, 5.358, 22.132], [8.57, 9.142, 23.522], [8.209, 8.455, 15.756], [4.08, 8.918, 17.784], [-0.18, 10.285, 23.947], [6.8, 5.786, 18.288], [-0.034, 0.091, 18.573], [3.15, 4.061, 20.096], [1.567, 0.11, 22.128], [-0.182, 1.226, 22.421], [1.568, 3.89, 23.524], [-0.103, 9.211, 20.105], [5.071, 7.888, 21.932], [6.858, 9.438, 20.14], [8.808, 1.57, 18.294], [6.373, 6.474, 16.399], [5.582, 9.466, 15.316], [3.541, 2.687, 16.206], [2.1, 9.418, 14.726], [9.032, 8.407, 14.146], [6.198, 0.702, 15.027], [3.202, 0.174, 18.401], [9.003, 1.418, 16.578], [8.734, 9.487, 18.247], [3.672, 2.65, 18.108], [5.021, 2.277, 15.102], [9.881, 5.339, 16.656], [3.241, 1.422, 20.292], [8.048, 8.347, 17.275], [9.51, 2.701, 15.772], [1.604, 9.372, 18.234], [0.368, 3.893, 16.088], [5.151, 7.943, 16.441], [7.15, 0.618, 13.583], [9.985, 9.925, 13.951], [3.389, 0.673, 16.578], [8.572, 7.019, 18.205], [1.79, 2.41, 15.511]]}, "run_times": ["melt and quench of 2 cells with the learned potential PET-MAD, 64 runs (169 atoms): 2,091 to 5,476 s each on 4 vCPUs (AMD EPYC, Intel Xeon).", "r²SCAN relaxation, 128 runs (169 atoms): 141 to 1,250 s each on 16 vCPUs (AMD EPYC, Intel Xeon).", "HSE06 single point, 4 runs (169 atoms): 439 to 1,078 s each on 16 vCPUs (AMD EPYC, Intel Xeon)."]}